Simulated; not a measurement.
{"formula": "CaZn2", "space_group": "Imma", "property": "the thermal expansion, the Grüneisen parameter, and the volume and bulk modulus when warm", "method": {"name": "quasi-harmonic phonons, starting from the crystal as relaxed in r²SCAN", "program": "The DFT code; the learned potential PET-OMAD; the learned potential PET-MAD; the learned potential PET-OMat", "settings": {"functional": "PBEsol", "axes": false}, "run_in": "PBEsol", "by_quantity": ["bulk modulus: PBEsol, Reuss's bound at 300 K, on the crystal relaxed again in that", "Grüneisen parameter: PBEsol, quasi-harmonic to first order, at 300 K, on the crystal relaxed again in that", "heat capacity: PBEsol, quasi-harmonic to first order, at constant pressure, with the electrons' part, if any, at 300 K, on the crystal relaxed again in that", "linear thermal expansion: PBEsol, quasi-harmonic to first order, at 300 K, on the crystal relaxed again in that; a mean over directions"], "in_general": "Phonons at a few wavevectors are calculated with the crystal pulled and pushed, after relaxing it in the chosen functional. Grüneisen's relation gives the expansion, at the volume of 0 K. Further anharmonicity and magnetic disorder are left out. For 50 simple crystals at 300 K, PBEsol and r²SCAN were typically 5–10% off measurement, and one time in ten a quarter off (Adachi, 2009; Corruccini and Gniewek, 1961; others). The DFT code gives the forces and stresses. Our own scripts take the compliance and the phonons by finite differences, and sum over the modes. Learned potentials, on structures that they relaxed, usually guide the choice of wavevectors and swelling.", "caveats": ["Learned potentials only chose its wavevectors and screened its stability.", "Here the full approximation takes each frequency as a straight line in the strain. In our test on seven cubic crystals, a fifth to a third of its rise over the first-order value came from that simplification.", "This first-order formula was chosen here over the full quasi-harmonic one because it matched measured expansions better, and this crystal may have been among those compared."]}, "structure": {"cell": {"a": 4.536, "b": 7.329, "c": 7.44}, "sites": [["Ca", "4e", 0, 0.25, 0.0516], ["Zn", "8h", 0, 0.0636, 0.6636]], "relaxed_in": "r²SCAN", "starting_structure": "a calculated one from the Materials Project"}, "values": {"mean_linear_thermal_expansion_at_300_K_by_PBEsol_in_10⁻⁶/K": 21.4, "mean_linear_thermal_expansion_from_300_to_1000_K_by_PBEsol_in_10⁻⁶/K": null, "mean_Grüneisen_parameter_at_300_K_by_PBEsol": 1.59, "thermal_pressure_coefficient_at_300_K_by_PBEsol_in_MPa/K": 3.19, "Reuss_bulk_modulus_at_300_K_by_PBEsol_in_GPa": "46.9 (and 50.9 at 0 K without vibrations)", "heat_capacity_at_constant_pressure_at_300_K_by_PBEsol_in_J/(K·mol_of_atoms)": 25.2, "volume_at_300_K_with_vibrations_by_PBEsol_in_Å³_per_atom": "20.49 (and 20.07 without them)", "mean_linear_thermal_expansion_at_300_K_in_the_full_quasi-harmonic_approximation_by_PBEsol_in_10⁻⁶/K": 24.0, "share_of_the_positive_part_of_the_expansion_at_300_K_that_modes_with_a_negative_Grüneisen_parameter_cancel_by_PBEsol_in_%": 0}, "notes_on_the_results": {"notes": ["Thermal expansion, quasi-harmonic to first order, in the DFT code with PBEsol, after relaxing the crystal again in that method, to 20.07 Å³ per atom. The phonons are frozen waves at 2 special wavevectors, in supercells of up to 12 atoms, with the crystal pulled and pushed by up to 0.8%. The wavevectors were chosen by the learned potentials PET-OMAD and PET-MAD, which give 22.2 and 20.4 × 10⁻⁶/K for the mean coefficient, on structures that the potentials relaxed and DFT didn't. In our tests such a set typically missed a denser one's mean coefficient by 1%, and one time in ten by 4%.", "At 300 K the mean linear coefficient is 21.4 × 10⁻⁶/K. The mean coefficient is 16.1 at 100 K, 20.4 at 200 K, 21.8 at 400 K, 22.0 at 500 K and 22.3 at 700 K. By 1000 K its mean length has changed by over 1.7%, beyond which this first-order theory isn't trusted. At face value, and if the crystal stays solid, it gives 22.5 at 1000 K, 22.7 at 1300 K and an average of 22.1 from 300 to 1000 K, which isn't counted as a result. The modes and the stiffness are kept as at 0 K, so a real crystal's coefficient usually rises further when hot.", "At 300 K the coefficient is the mean Grüneisen parameter, 1.59, times the heat capacity, 2.01 J/(K cm³), over three times the bulk modulus, 49.7 GPa by Reuss's bound, all at the volume that zero-point motion gives at 0 K. The first two multiply to the thermal pressure coefficient, by which the pressure rises at fixed volume: 3.19 MPa/K. The full quasi-harmonic approximation, which lets the crystal soften as it swells, gives 24.0 × 10⁻⁶/K, which is no surer. Here the full approximation takes each frequency as a straight line in the strain. In our test on seven cubic crystals, a fifth to a third of its rise over the first-order value came from that simplification.", "The lowest third of the modes, at 84 cm⁻¹ on average and with 86% of their kinetic energy on Zn, have a Grüneisen parameter of 1.30, and add 5.9 × 10⁻⁶/K to the mean coefficient. For the middle third (132 cm⁻¹, 77% on Zn) those are 1.86 and 8.2, and for the highest (178 cm⁻¹, 62% on Ca) 1.65 and 7.1. In our test, a finer set of wavevectors typically moved such a parameter by under 0.1, but by up to 0.4, and a frequency by up to 6%. The electrons add 0.2 × 10⁻⁶/K to the mean coefficient. No mode at these wavevectors has a negative Grüneisen parameter.", "Zero-point motion changes the static crystal's volume by +0.64%, and warming to 300 K by a further +1.43%, which makes 20.49 Å³ per atom. That takes the bulk modulus from the static crystal's 50.9 GPa to 46.9. The heat capacity at 300 K is 24.4 J/(K·mol of atoms) at constant volume, and 25.2 at constant pressure. Of each, 0.4 is the electrons'.", "The calculated modes' frequencies follow, in cm⁻¹ at the volume of 0 K, with each one's Grüneisen parameter under an even pressure in brackets. At q = (0, 1/2, 1/2), which stands for 50.0% of the zone: 56 (0.37), 63 (1.37), 75 (2.20), 81 (0.84), 83 (1.23), 108 (1.79), 112 (1.76), 119 (2.24), 126 (1.73), 142 (1.73), 142 (2.03), 160 (1.82), 165 (1.45), 166 (1.55), 179 (1.77), 180 (1.65), 187 (1.62), 193 (1.73). At q = (1/2, 1/2, 0), which stands for 50.0% of the zone: 2 × 80 (1.02), 2 × 92 (1.76), 2 × 100 (1.11), 2 × 115 (1.82), 2 × 130 (1.66), 2 × 146 (2.01), 2 × 160 (1.68), 2 × 177 (1.60), 2 × 198 (1.74). Here q is in the reciprocal axes of the conventional cell.", "In DFT the crystal is stable at the wavevectors that were calculated, near the volume that zero-point motion gives it, and hasn't been tested elsewhere. The electrons are smeared by 0.25 eV, which can hide an instability that comes from states near the Fermi level. The crystal is stable throughout the zone in the learned potentials PET-OMAD, PET-MAD and PET-OMat, on structures that the potentials relaxed and DFT didn't. Left out are defects, melting and other changes of phase, and any anharmonicity beyond the modes' shift with strain."], "on_the_method": {"caveats": ["The wavevectors were chosen by the learned potentials PET-OMAD and PET-MAD, which give 22.2 and 20.4 × 10⁻⁶/K for the mean coefficient, on structures that the potentials relaxed and DFT didn't. In our tests such a set typically missed a denser one's mean coefficient by 1%, and one time in ten by 4%.", "For the middle third (132 cm⁻¹, 77% on Zn) those are 1.86 and 8.2, and for the highest (178 cm⁻¹, 62% on Ca) 1.65 and 7.1. In our test, a finer set of wavevectors typically moved such a parameter by under 0.1, but by up to 0.4, and a frequency by up to 6%."]}}, "run_times": {"this_calculation": ["PBEsol single point, 42 runs: from 4 s (6 atoms, 75 k-points) to 42 s (12 atoms, 140 k-points) on 4 vCPUs, summing to 13 min.", "PBEsol relaxation, 2 runs (6 atoms): 12 s (320 k-points, 5 steps) and 12 s (768 k-points, 4 steps) on 4 vCPUs (Intel Xeon 6975P-C).", "The learned potential PET-OMAD, relaxation, and quasi-harmonic phonons in supercells (6-atom unit cell): 41 s on 4 vCPUs (Intel Xeon).", "The learned potential PET-MAD, relaxation, and quasi-harmonic phonons in supercells (6-atom unit cell): 39 s on 4 vCPUs (Intel Xeon).", "The learned potential PET-OMat, relaxation, and quasi-harmonic phonons in supercells (6-atom unit cell): 35 s on 4 vCPUs (Intel Xeon).", "Together these used 63 vCPU-minutes."]}}